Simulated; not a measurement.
{"formula": "Rb2Te", "space_group": "Pnma", "property": "band gap", "method": {"name": "HSE06, without phonons or spin–orbit coupling, but for the values that name the coupling", "program": "dft", "known_error": "In our tests on 150 semiconductors to which it gave 1 to 4 eV, HSE06 missed the measured gap by 0.3 eV on average, and was up to about 1 eV too narrow in ionic ones."}, "notes": ["The change that spin–orbit coupling makes to the gap is from HSE06 made self-consistent with it.", "In our tests on 16 gaps under 4 eV, HSE06 with the coupling was 0.2 eV narrower than measured on average, and it can be 1 eV narrower in an ionic crystal."], "structure": {"cell": {"a": 8.861, "b": 5.542, "c": 10.986}, "sites": [["Rb", "4c", 0.0311, 0.25, 0.1794], ["Rb", "4c", 0.1536, 0.25, 0.5713], ["Te", "4c", 0.2467, 0.25, 0.8849]], "relaxed_in": "r²SCAN+rVV10", "starting_structure": "a calculated one from the Open Quantum Materials Database"}, "values": {"band_gap_eV": 2.6, "gap_type": "direct", "valence_top_at": "Γ", "conduction_bottom_at": "Γ", "least_direct_gap_eV": 2.6, "band_gap_with_spin_orbit_eV": 2.42, "least_direct_gap_with_spin_orbit_eV": 2.42}, "measured": ["Measured on Rb2Te (phase not stated): band gap 3.3 eV."], "ground_state": {"method": "r²SCAN+rVV10", "program": "dft", "energy_above_hull_meV_per_atom": 0, "band_gap_eV": 2.26, "band_gap_with_spin_orbit_eV": 2.11, "magnetic_order": "none"}, "run_times": {"this_property": ["HSE06 single point with band energies (12 atoms, 24 k-points, bands at 4 k-points): 20 s on 32 vCPUs (AMD EPYC).", "HSE06 single point (12 atoms, 12 k-points): 11 s on 16 vCPUs (AMD EPYC).", "HSE06+SOC single point (12 atoms, 12 k-points): 58 s on 16 vCPUs (AMD EPYC).", "Together these used 29 vCPU-minutes."]}}